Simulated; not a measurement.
{"material": "amorphous SiO₂/largely crystalline HfO₂ with an oxide layer of 75% Ac and 25% Eu", "family": "dipole layers between amorphous silica and largely crystalline hafnia", "design": {"dopant": "Eu", "codopant": "Ac", "share": 75}, "added_cations_1e14_per_cm2": {"Ac": 5.44, "Eu": 1.81}, "method": "Learned potentials made this structure. NEP89 quenched the two films, and PET-MAD relaxed them, and then, with every mass set to 25 u, melted the middle of the stack at 5000 K, held it at 3200 K for 4.5 ps, cooled it to 1400 K in 9 ps and then to 100 K, and relaxed it. r²SCAN in VASP at 420 eV (PAW, Γ point, dipole correction) then relaxed it for up to 12 steps, towards 0.12 eV/Å. Atoms tagged 0 stayed where the potentials put them, and those tagged 2 moved as one body. A threshold shift is the vacuum step of a blank, which is the same stack with a layer of HfO₂, less this stack's. The learned potential is poor for open 4f shells, so it melted Y in place of Eu, and only the DFT relaxation tells the two apart. There Eu is trivalent, with its 4f electrons held in the core, so their levels are left out of the gap. Our DFT code has no PAW file of Eu, Gd or Yb with 4f in the core, so VASP calculated these cells. The undoped ones are our DFT code's.", "check_against_measurements": "This method missed its check: for six elements, differences between mean shifts were 0.32 V off, where 0.25 was allowed and predicting no change gives 0.44. That supports a large change's direction, and not its size. The other quantities are unchecked. No measured shift was compared for Ac. No measured shift was compared for Eu.", "limits": "There is no silicon channel, gate metal or fixed charge, and the layer was put at the interface by hand. The potentials have no explicit long-range electrostatics. PET-MAD's energies favour large dipoles more than r²SCAN's do, so it probably exaggerates differences between layers. The slab's free faces can set its gap. The melt's height is fixed by an assumed volume for each oxide, which the added thickness mostly repeats.", "note": "This is one small glass. Its step scatters from glass to glass by 0.6 to 1.2 V, depending on the layer, so only the mean of many is a prediction. A state's shares are of its weight inside VASP's PAW spheres, and another division would give other shares.", "zero_of_the_shifts": "The blank only adds HfO₂ to HfO₂, which should shift nothing, yet its vacuum step lies 0.26 ± 0.05 V from that of the stack with no layer, for an unknown cause. So the zero of these shifts is unsure by about that much, and those from the blank were mostly more negative than the measured ones.", "threshold_shift_of_all_cells_V": {"mean": -0.591, "standard_error": 0.068, "cells": 127, "mean_from_the_stack_with_no_layer": -0.326}, "r2SCAN": {"vacuum_step_hafnia_less_silica_eV": -0.416, "slab_gap_eV": 4.079, "highest_filled_state_shares": {"O": 0.81, "Si": 0.0, "Hf": 0.04, "Ac": 0.13, "Eu": 0.02}, "lowest_empty_state_shares": {"O": 0.21, "Si": 0.03, "Hf": 0.71, "Ac": 0.04, "Eu": 0.01}, "threshold_shift_V": -1.172, "largest_force_left_eV_per_angstrom": 0.153, "dopants": {"Ac": {"effective_coordination_number": 5.34, "oxygen_bond_angstrom": 2.507, "share_of_its_oxygens_on_Si": 0.21, "share_of_its_oxygens_on_Hf": 0.62}, "Eu": {"effective_coordination_number": 4.48, "oxygen_bond_angstrom": 2.226, "share_of_its_oxygens_on_Si": 0.38, "share_of_its_oxygens_on_Hf": 0.25}}, "Si_O_Si_bridges": 45, "oxygens_on_one_Si": 6, "O_O_bonds": 0}, "structure_from_the_learned_potentials": {"cell_angstrom": [10.5, 10.5, 30.0], "elements": "O Si O O Si O O O O O O O Si Si O O Si Si O O Si O O O O O O Si Si O Si Si O Si Si Si O Si O O O Si Si O O O O O Si Si O O Si Si O O O O O O Si O O O O Si O O O O Si O O O O Hf O O Hf O O O O O O O Hf O O O O O O Hf O O O O Hf O O O Hf Hf O O Hf Hf O O O O O O O O Hf O Hf O Hf Hf O Hf O Hf O Hf O Hf Hf O Hf O O Hf O Hf Hf O O Hf O Hf Ac O O Ac O Ac O O Ac O O Ac O O O Eu O Eu Ac O", "tags": "11101010001001110000010010011111101100010101111100010010000101001011001012222211221111222121212211221211112221111112122212222121211121212221121111111111111111111111", "positions_angstrom": [[2.204, 5.155, 10.495], [10.276, 10.185, 13.085], [9.103, 10.359, 11.974], [10.174, 3.996, 5.374], [5.503, 1.392, 11.881], [6.128, 1.006, 5.852], [5.491, 1.506, 10.264], [4.032, 7.667, 8.476], [0.287, 7.834, 7.69], [8.171, 8.088, 8.04], [4.678, 0.185, 12.58], [9.475, 1.37, 5.766], [5.433, 10.312, 6.747], [3.264, 4.131, 9.66], [9.945, 8.524, 10.022], [0.148, 1.259, 13.578], [9.619, 8.668, 8.44], [2.504, 10.096, 7.008], [2.319, 4.42, 5.753], [2.261, 8.677, 6.206], [0.765, 8.012, 6.146], [6.949, 6.952, 10.134], [1.303, 0.606, 6.635], [10.314, 9.224, 5.535], [8.16, 6.998, 12.575], [5.412, 8.695, 6.429], [7.575, 3.194, 5.676], [10.201, 2.751, 12.976], [4.526, 9.078, 12.177], [4.622, 4.228, 10.499], [6.81, 6.903, 11.764], [8.323, 1.137, 11.434], [10.268, 4.114, 9.945], [4.936, 7.294, 7.172], [4.94, 4.382, 12.104], [1.167, 3.871, 10.68], [6.409, 2.52, 7.979], [6.594, 1.3, 9.04], [6.242, 6.45, 7.619], [2.236, 2.858, 9.942], [8.523, 5.543, 8.598], [0.611, 8.214, 11.112], [10.264, 0.127, 6.419], [7.998, 1.134, 9.838], [0.952, 3.501, 12.231], [3.438, 8.39, 13.113], [6.182, 5.413, 12.17], [5.87, 8.16, 12.229], [9.132, 2.937, 6.083], [0.816, 5.0, 6.007], [6.099, 10.469, 8.23], [2.015, 7.901, 10.324], [6.217, 2.586, 6.354], [9.75, 4.507, 8.472], [0.405, 6.937, 12.08], [9.269, 3.171, 7.687], [0.504, 5.069, 7.605], [4.152, 6.164, 6.295], [0.719, 6.55, 5.442], [4.192, 9.208, 10.588], [3.755, 4.588, 6.526], [3.801, 4.865, 13.098], [2.544, 9.824, 8.6], [3.454, 4.271, 8.089], [9.909, 9.325, 14.397], [7.463, 6.754, 8.612], [5.142, 2.809, 12.621], [7.013, 1.139, 12.352], [3.888, 0.28, 6.606], [4.923, 3.544, 6.027], [3.196, 8.637, 9.48], [9.679, 10.195, 7.882], [1.404, 6.291, 14.733], [2.843, 2.481, 22.606], [0.118, 2.472, 22.8], [4.248, 7.722, 23.096], [2.876, 0.724, 24.556], [8.127, 0.724, 24.557], [0.088, 7.735, 19.155], [3.98, 0.772, 20.922], [0.111, 5.969, 22.805], [8.121, 4.223, 24.571], [1.087, 5.857, 18.82], [8.957, 4.25, 20.843], [9.268, 9.42, 18.983], [3.838, 2.452, 18.818], [9.494, 4.219, 23.096], [2.871, 4.221, 24.566], [0.437, 0.717, 24.615], [1.479, 7.678, 20.615], [2.835, 5.966, 22.608], [2.742, 3.999, 16.329], [8.085, 5.967, 22.61], [7.88, 6.217, 20.596], [8.094, 2.483, 22.61], [0.118, 9.467, 22.797], [3.935, 7.731, 20.815], [4.04, 4.231, 20.872], [1.585, 2.472, 24.188], [8.124, 7.72, 24.561], [6.578, 5.533, 19.164], [5.683, 7.727, 24.626], [4.985, 4.132, 18.854], [0.022, 0.73, 19.2], [3.695, 5.73, 18.75], [9.549, 4.289, 17.243], [4.247, 4.223, 23.095], [6.836, 2.475, 24.193], [5.364, 9.472, 22.804], [1.114, 2.558, 18.757], [6.706, 9.661, 18.589], [0.189, 7.9, 17.078], [9.274, 7.721, 20.938], [1.39, 4.194, 20.71], [9.16, 2.351, 19.054], [0.433, 7.72, 24.62], [7.898, 2.272, 20.571], [5.687, 0.723, 24.618], [9.499, 7.718, 23.093], [5.68, 4.223, 24.624], [7.808, 9.472, 20.434], [4.253, 0.725, 23.092], [2.872, 7.72, 24.563], [6.831, 5.972, 24.196], [5.368, 2.476, 22.803], [10.364, 4.162, 19.257], [5.361, 5.975, 22.809], [2.702, 9.518, 20.479], [2.842, 9.47, 22.607], [2.578, 5.935, 20.476], [7.791, 5.261, 17.416], [1.459, 0.786, 20.652], [1.584, 9.467, 24.188], [7.877, 6.818, 16.276], [8.094, 9.47, 22.608], [2.608, 2.47, 20.46], [0.43, 4.219, 24.622], [9.504, 0.719, 23.09], [6.834, 9.472, 24.19], [9.245, 0.643, 20.937], [3.879, 9.813, 18.791], [1.58, 5.967, 24.192], [6.707, 7.801, 20.594], [5.323, 0.807, 18.986], [9.594, 6.334, 14.176], [9.797, 3.695, 14.196], [0.895, 9.485, 12.125], [5.158, 7.761, 18.541], [1.309, 9.498, 18.912], [4.504, 2.621, 15.52], [5.472, 1.142, 17.053], [6.692, 0.627, 20.654], [2.208, 9.62, 16.551], [3.529, 7.709, 16.751], [9.128, 2.487, 11.805], [0.742, 2.624, 16.101], [6.342, 2.786, 19.475], [5.988, 4.301, 17.015], [10.448, 0.52, 17.098], [2.459, 6.512, 12.878], [9.032, 6.169, 18.922], [2.188, 6.038, 16.781], [8.731, 9.3, 16.61], [2.623, 1.237, 15.625]]}, "structure_after_r2SCAN": {"cell_angstrom": [10.5, 10.5, 30.0], "elements": "O Si O O Si O O O O O O O Si Si O O Si Si O O Si O O O O O O Si Si O Si Si O Si Si Si O Si O O O Si Si O O O O O Si Si O O Si Si O O O O O O Si O O O O Si O O O O Si O O O O Hf O O Hf O O O O O O O Hf O O O O O O Hf O O O O Hf O O O Hf Hf O O Hf Hf O O O O O O O O Hf O Hf O Hf Hf O Hf O Hf O Hf O Hf Hf O Hf O O Hf O Hf Hf O O Hf O Hf Ac O O Ac O Ac O O Ac O O Ac O O O Eu O Eu Ac O", "tags": "11101010001001110000010010011111101100010101111100010010000101001011001012222211221111222121212211221211112221111112122212222121211121212221121111111111111111111111", "positions_angstrom": [[2.277, 5.152, 10.454], [10.42, 10.21, 12.954], [9.205, 10.35, 11.885], [10.174, 3.996, 5.374], [5.575, 1.377, 11.869], [6.128, 1.006, 5.852], [5.506, 1.494, 10.256], [4.032, 7.667, 8.476], [0.287, 7.834, 7.69], [8.171, 8.088, 8.04], [4.709, 0.22, 12.59], [9.475, 1.37, 5.766], [5.433, 10.312, 6.747], [3.335, 4.108, 9.662], [9.932, 8.515, 10.005], [0.271, 1.287, 13.391], [9.619, 8.668, 8.44], [2.504, 10.096, 7.008], [2.319, 4.42, 5.753], [2.261, 8.677, 6.206], [0.765, 8.012, 6.146], [6.947, 6.998, 10.122], [1.303, 0.606, 6.635], [10.314, 9.224, 5.535], [8.186, 7.155, 12.57], [5.412, 8.695, 6.429], [7.575, 3.194, 5.676], [10.218, 2.78, 12.895], [4.501, 9.119, 12.217], [4.726, 4.215, 10.437], [6.851, 6.949, 11.765], [8.386, 1.11, 11.372], [10.318, 4.118, 9.92], [4.936, 7.294, 7.172], [5.069, 4.384, 12.046], [1.221, 3.882, 10.648], [6.409, 2.52, 7.979], [6.594, 1.3, 9.04], [6.242, 6.45, 7.619], [2.301, 2.843, 9.952], [8.523, 5.543, 8.598], [0.626, 8.187, 11.05], [10.264, 0.127, 6.419], [8.019, 1.128, 9.785], [0.979, 3.55, 12.19], [3.405, 8.512, 13.199], [6.306, 5.416, 12.108], [5.787, 8.118, 12.218], [9.132, 2.937, 6.083], [0.816, 5.0, 6.007], [6.099, 10.469, 8.23], [2.013, 7.836, 10.24], [6.217, 2.586, 6.354], [9.75, 4.507, 8.472], [0.406, 6.923, 12.006], [9.269, 3.171, 7.687], [0.504, 5.069, 7.605], [4.152, 6.164, 6.295], [0.719, 6.55, 5.442], [4.135, 9.218, 10.628], [3.755, 4.588, 6.526], [3.892, 4.85, 12.984], [2.544, 9.824, 8.6], [3.454, 4.271, 8.089], [10.16, 9.342, 14.276], [7.463, 6.754, 8.612], [5.348, 2.832, 12.565], [7.075, 1.005, 12.286], [3.888, 0.28, 6.606], [4.923, 3.544, 6.027], [3.196, 8.635, 9.479], [9.679, 10.195, 7.882], [1.518, 6.341, 14.574], [3.1, 2.396, 22.32], [0.375, 2.388, 22.515], [4.504, 7.638, 22.81], [3.133, 0.64, 24.271], [8.384, 0.64, 24.272], [0.315, 7.674, 18.866], [4.25, 0.734, 20.683], [0.368, 5.885, 22.519], [8.378, 4.139, 24.286], [1.309, 5.785, 18.637], [9.233, 4.154, 20.597], [9.533, 9.352, 18.758], [4.144, 2.342, 18.521], [9.751, 4.135, 22.81], [3.128, 4.137, 24.281], [0.694, 0.633, 24.33], [1.737, 7.626, 20.322], [3.092, 5.882, 22.323], [2.951, 3.857, 16.082], [8.342, 5.883, 22.325], [8.13, 6.144, 20.338], [8.351, 2.399, 22.325], [0.375, 9.383, 22.511], [4.181, 7.601, 20.58], [4.3, 4.123, 20.62], [1.842, 2.388, 23.903], [8.381, 7.636, 24.276], [6.816, 5.414, 18.972], [5.94, 7.643, 24.34], [5.256, 4.032, 18.658], [0.312, 0.609, 18.926], [3.938, 5.61, 18.512], [9.836, 4.27, 17.029], [4.504, 4.139, 22.81], [7.093, 2.391, 23.907], [5.621, 9.387, 22.518], [1.39, 2.463, 18.522], [7.009, 9.542, 18.358], [0.252, 7.77, 16.823], [9.535, 7.642, 20.683], [1.67, 4.094, 20.454], [9.442, 2.264, 18.786], [0.69, 7.636, 24.335], [8.191, 2.183, 20.299], [5.944, 0.639, 24.333], [9.756, 7.634, 22.807], [5.937, 4.139, 24.339], [8.076, 9.374, 20.187], [4.51, 0.641, 22.806], [3.129, 7.636, 24.278], [7.088, 5.888, 23.91], [5.626, 2.392, 22.517], [10.639, 4.063, 19.034], [5.618, 5.891, 22.524], [2.962, 9.414, 20.168], [3.099, 9.386, 22.322], [2.825, 5.877, 20.22], [8.02, 5.136, 17.25], [1.755, 0.669, 20.356], [1.841, 9.383, 23.902], [7.936, 6.744, 16.197], [8.351, 9.386, 22.323], [2.888, 2.364, 20.17], [0.687, 4.135, 24.336], [9.761, 0.635, 22.805], [7.091, 9.388, 23.904], [9.533, 0.565, 20.677], [4.242, 9.716, 18.643], [1.837, 5.883, 23.907], [6.971, 7.719, 20.323], [5.624, 0.714, 18.76], [9.662, 6.363, 14.194], [9.783, 3.681, 14.121], [1.007, 9.503, 11.964], [5.403, 7.653, 18.228], [1.579, 9.396, 18.573], [4.731, 2.421, 15.448], [5.982, 1.003, 16.851], [6.983, 0.536, 20.387], [2.115, 9.321, 15.867], [3.665, 7.635, 16.528], [9.128, 2.496, 11.735], [0.954, 2.518, 15.911], [6.612, 2.708, 19.283], [6.234, 4.167, 16.833], [10.576, 0.437, 16.86], [2.544, 6.522, 12.722], [9.26, 6.085, 18.697], [2.396, 5.882, 16.604], [8.718, 9.388, 16.482], [2.808, 1.045, 15.456]]}, "run_times": ["melt and quench of 2 cells with the learned potential PET-MAD, 64 runs (164 atoms): 3,180 to 7,196 s each on 4 vCPUs (AMD EPYC).", "r²SCAN relaxation in VASP, 128 runs (164 atoms): 1,221 to 12,076 s each on 16 vCPUs (AMD EPYC, Intel Xeon).", "HSE06 single point in VASP, 4 runs (164 atoms): 1,514 to 2,201 s each on 16 vCPUs (AMD EPYC)."]}